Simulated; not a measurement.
{"formula": "SrRu2Zn2C", "space_group": "P4/mmm", "property": "electric field gradients and quadrupole couplings", "method": {"name": "r²SCAN", "program": "dft", "known_error": "In our tests on 74 crystals, 83 quadrupole couplings of various elements lay typically 10% from the measured ones, and within 25% four times in five, though small ones can be far off."}, "notes": ["The gradients are for atoms at rest. Vzz is the tensor's principal value of largest size. A coupling is the size of eQVzz/h, for the isotope's tabulated quadrupole moment Q (Stone, IAEA, INDC(NDS)-0833, 2021)."], "caution": "Some of these results are doubtful; see the notes after them.", "values": {"sites": {"Sr": {"Vzz_1e21_V_per_m2": -5.49, "asymmetry": 0.0, "isotope": "87Sr", "quadrupole_coupling_size_MHz": 40.5, "highest_NQR_line_MHz": 6.75}, "Ru": {"Vzz_1e21_V_per_m2": 11.2, "asymmetry": 0.22, "isotope": "101Ru", "quadrupole_coupling_size_MHz": 124, "highest_NQR_line_MHz": 36.9}, "Zn": {"Vzz_1e21_V_per_m2": -5.57, "asymmetry": 0.0, "Vzz_axis": "along c (towards a neighbouring Zn)", "isotope": "67Zn", "quadrupole_coupling_size_MHz": 16.4, "highest_NQR_line_MHz": 4.93}, "C": {"Vzz_1e21_V_per_m2": 3.92, "asymmetry": 0.0}}}, "structure": {"cell": {"a": 4.095, "c": 5.719}, "sites": [["Sr", "1a", 0, 0, 0], ["Ru", "2e", 0, 0.5, 0.5], ["Zn", "2h", 0.5, 0.5, 0.2269], ["C", "1b", 0, 0, 0.5]], "relaxed_in": "r²SCAN", "starting_structure": "a calculated one from the Alexandria database"}, "ground_state": {"method": "r²SCAN", "program": "dft", "energy_above_hull_meV_per_atom": 0, "magnetic_order": "none"}, "notes_on_the_results": {"notes": ["At Sr, Ru and C, a coarser mesh of k-points may change the gradient by up to a quarter, or by 0.04 × 10²¹ V/m² where it is small."]}, "run_times": {"this_property": ["r²SCAN single point with electric field gradients (6 atoms, 3,920 k-points): 10 s on 16 vCPUs (AMD EPYC).", "r²SCAN single point with electric field gradients (6 atoms, 1,936 k-points): 16 s on 4 vCPUs (AMD EPYC).", "Together these used 3.7 vCPU-minutes."]}}